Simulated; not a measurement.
{"subject": "Diffusion of one Rh adatom on two layers of pseudomorphic Ir on Rh(111)", "series": ["Adatoms on two layers of pseudomorphic Ir on Rh(111), in which the adatom changes", "Rh adatoms on Rh(111), with a pseudomorphic cap beneath them, in which the cap changes"], "substrate": "The cell has Ir₃₂Rh₄₈ and one adatom, in 10.69 × 10.69 Å at 60°, and is 24.1 Å high. It was cut from the fcc crystal (a = 3.780 Å in PBEsol), with close-packed rows along x, and its lowest 32 atoms are held. The added element's arrangement is a chosen model, begun on the sites that continue the metal's own stacking, and wasn't compared with others, such as mixed, clustered or misfitted ones. The clean slab was relaxed in each semilocal method, also from one random shake, which found nothing lower by over 0.02 eV. No other reconstruction was tried, whatever the real face does.", "method": {"PBEsol": "Plane-wave PAW in the DFT code, with a cutoff of 420 eV (the middle of a smooth one), 3 × 3 k-points centred on Γ, Gaussian smearing of 0.15 eV extrapolated to zero, and a dipole correction. Sites and saddles were run without spin, unless a test of each found a lower magnetic state. Each site and saddle is converged to 0.03 eV/Å on DFT's own forces, and each saddle's DFT curvature along its path is negative or nearly zero, unless a doubt says otherwise. Forces had an SCF tolerance of 1e-6 eV an atom, which is looser than the default. Each energy had the default, and the program's search for lower electronic states. In a magnetic slab that search keeps the order of the slab's moments.", "r²SCAN+rVV10": "Converged in the same way at its own lattice constant (+0.2%), with a cutoff of 570 eV. Its points began at PBEsol's, and it had no search of its own for other sites or paths.", "RPBE": "Converged in the same way at its own lattice constant (+1.9%), with a cutoff of 420 eV. Its points began at PBEsol's, and it had no search of its own for other sites or paths.", "search": "The learned potential PET-MAD-S v1.6.0, corrected to this case's 13 PBEsol points, proposed the structures. From 6 unlike places it found 2 sites and traced 1 path between sites, and 4 exchanges with one surface atom, of which DFT followed the lowest if it came within about 0.6 eV of the hops. Every energy here is DFT's, but which sites a saddle joins, and the stability of each point in other directions, rest on that corrected potential. An exchange that DFT didn't follow can still end far below the adatom's lowest site.", "left_out": "The energies have no zero-point or thermal part, and no spin–orbit coupling. The cell is neutral, and the surface has no defects but those named."}, "known_errors": ["No measurement on a strained, capped, alloyed or partly covered metal was compared. Against 87 measured barriers on flat faces, mostly of metals, r²SCAN+rVV10's median error is 26% (0.08 eV), more often too high than too low, which misses our mark of 20%. Between cases that share an adatom or a substrate and differ by over 0.1 eV, it has the right order in 169 of 186 pairs, with a mean error of 47% of the mean difference. The measurements have errors too, and those of different laboratories sometimes differ severalfold. On the 67 that all three have, the median errors are 25% in r²SCAN+rVV10, 26% in PBEsol and 19% in RPBE.", "Against 26 measured adsorption energies of metal atoms, nearly all on metals, r²SCAN+rVV10's median error is 26% (0.53 eV; always guessing the measured median gives 15%), and it binds too strongly in 21. That misses our mark of 10%.", "A harder search from other starts, begun on another potential, was made for 24 random cases of this sort. It changed none of 31 barriers by over 0.03 eV, and 2 more had a value in only one of the searches. Rearranged structures are only met by chance, and it met one over 0.1 eV below the usual search's lowest in 1 of those cases. In one its lowest site was 1.6 eV (20%) higher.", "In 15 random cases on flat metals, two more layers with a finer k-mesh and more vacuum changed barriers by a mean of 0.01 eV (2% of their mean size) and at most 0.03 eV, and adsorption energies by a mean of 0.04 eV (1% or less of their mean size) and at most 0.14 eV. In 1 case the larger cell gave no barrier. In one more the two cells' lowest sites were unlike structures, 2.8 eV apart.", "In 11 random cases on flat metals, a wider cell changed barriers by a mean of 0.01 eV (3% of their mean size) and at most 0.07 eV, and adsorption energies by a mean of 0.04 eV (1% of their mean size) and at most 0.11 eV. In one more the two cells' lowest sites were unlike structures, 1.1 eV apart."], "meanings": "An adsorption energy is from the clean slab and the free atom, and is negative where the atom binds. A barrier for hopping is the highest saddle on the lowest route that was found from the adatom's lowest site to a copy of it, less that site's energy. A structure counts as rearranged, and not as a site, if an atom of the slab has left its place, or if the adatom lies over 2 Å below where it would touch the slab from above (by covalent radii).", "doubts": ["Some of these results are doubtful; see the notes after them."], "energies_eV": {"barrier for hopping, in the easiest direction": {"PBEsol": 0.215, "r²SCAN+rVV10": 0.208, "RPBE": 0.205}, "adsorption energy": {"PBEsol": -5.316, "r²SCAN+rVV10": -4.549, "RPBE": -4.063}}, "agreement_between_methods": ["The barrier for hopping spans 0.010 eV among these 3 methods, or 5% of their mean size.", "The adsorption energy spans 1.253 eV among these 3 methods, or 27% of their mean size.", "They agree on the sign of each energy that more than one of them gives."], "rates_per_second": {"about": "At 25, 100, 250 and 400 °C, for crossing one copy of that saddle from the site that its barrier counts from, by transition-state theory with no tunnelling or recrossing. Every method takes PBEsol's prefactors, which treat the adatom alone, on a held slab, as a quantum harmonic oscillator. The prefactors haven't been checked against measurements, and an error of 0.1 eV in a barrier changes a rate 49-fold at 25 °C and 5.6-fold at 400 °C.", "hopping, in the easiest direction": {"prefactor": "2.2e12, 2.2e12, 2.2e12, 2.2e12 (from vibrations of 2.7, 2.8 and 6.3 THz at the site, and 3.4 and 6.3 THz across the saddle)", "PBEsol": "5.2e8, 2.8e9, 1.9e10, 5.5e10", "r²SCAN+rVV10": "6.8e8, 3.5e9, 2.2e10, 6.2e10", "RPBE": "7.6e8, 3.8e9, 2.4e10, 6.5e10", "fastest_over_slowest": "1.5, 1.4, 1.2, 1.2"}}, "routes_in_PBEsol": {"barrier for hopping, in the easiest direction": "Routes of this height span the whole plane. On the corrected potential one of them has 2 moves, of 1.5 and 1.5 Å, and advances by (1.3, 2.3) Å."}, "sites_and_saddles_in_PBEsol": {"lowest site": {"place": "an hcp hollow (above an atom of the second layer)", "nearest_neighbours_A": "3 Ir at 2.48", "height_over_the_clean_slab's_outermost_atom_A": 1.95, "most_displaced_atom_of_the_slab": "Ir, by 0.07 Å", "adatom's_Bader_charge_e": 0.09, "adatom's_Hirshfeld_moment_muB": 0.0, "change_in_the_work_function_eV": -0.63, "atoms_around_the_adatom_A": "Rh 0.00 0.00 0.00; Ir -1.38 0.80 -1.90; Ir 1.38 0.80 -1.90; Ir 0.00 -1.60 -1.90; Ir 0.00 3.10 -1.94; Ir -2.69 -1.55 -1.94; Ir 2.69 -1.55 -1.94; Ir 0.00 0.00 -4.12"}, "saddle of the hop": {"energy_over_the_lowest_site_eV": 0.215, "place": "a bridge", "nearest_neighbours_A": "2 Ir at 2.42", "height_over_the_clean_slab's_outermost_atom_A": 1.98, "most_displaced_atom_of_the_slab": "Ir, by 0.07 Å", "adatom's_Bader_charge_e": 0.09, "adatom's_Hirshfeld_moment_muB": 0.0, "change_in_the_work_function_eV": -0.6, "adatom's_rough_share_of_the_motion_along_the_path": 0.95, "atoms_around_the_adatom_A": "Rh 0.00 0.00 0.00; Ir 1.41 0.01 -1.97; Ir -1.41 0.01 -1.97; Ir 0.00 2.29 -1.93; Ir 0.00 -2.29 -1.94; Ir -2.69 2.33 -1.98; Ir 2.69 2.33 -1.98; Ir 2.68 -2.33 -1.98; Ir -2.69 -2.33 -1.98"}, "other site 1": {"energy_over_the_lowest_site_eV": 0.01, "place": "an fcc hollow (above no atom of the second layer)", "nearest_neighbours_A": "3 Ir at 2.49", "height_over_the_clean_slab's_outermost_atom_A": 1.99, "most_displaced_atom_of_the_slab": "Ir, by 0.07 Å", "adatom's_Bader_charge_e": 0.09, "adatom's_Hirshfeld_moment_muB": 0.0, "change_in_the_work_function_eV": -0.62, "atoms_around_the_adatom_A": "Rh 0.00 0.00 0.00; Ir 1.36 -0.79 -1.93; Ir 0.00 1.57 -1.93; Ir -1.36 -0.79 -1.93; Ir 2.69 1.55 -1.98; Ir 0.00 -3.10 -1.98; Ir -2.69 1.55 -1.98"}}, "clean_surface": {"work_function_eV": {"PBEsol": 5.63, "r²SCAN+rVV10": 5.64, "RPBE": 5.35}, "top_layer's_d_band_centre_from_the_Fermi_level_eV": {"PBEsol": {"Ir": -2.35}}, "largest_Hirshfeld_moment_of_an_atom_muB": {"PBEsol": 0.0, "r²SCAN+rVV10": 0.39, "RPBE": 0.0}}, "free_atom": {"moment_muB": {"PBEsol": 3.0, "r²SCAN+rVV10": 3.0, "RPBE": 3.0}}, "notes_on_the_results": {"doubts": ["For the lowest site, saddle of the hop, other site 1 and clean slab, the program warned in r²SCAN+rVV10 that it couldn't confirm the electronic state as the lowest.", "The clean slab is magnetic in r²SCAN+rVV10 (up to 0.39 μB on an atom), but not in PBEsol and RPBE. That magnetism may be an error of the functional, which its values then carry."]}, "run_times": ["r²SCAN+rVV10 relaxation of a bulk metal in the DFT code (1 atoms): 9 s on 8 vCPUs (AMD EPYC).", "r²SCAN+rVV10 relaxation of a clean slab (80 atoms): 1,915 s on 16 vCPUs (AMD EPYC).", "PBEsol relaxation of a bulk metal in the DFT code (1 atoms): 8 s on 8 vCPUs (AMD EPYC).", "PBEsol relaxation of a clean slab, 2 runs (80 atoms): 46 to 358 s each on 16 vCPUs (AMD EPYC, Intel Xeon).", "search for sites and paths on the learned potential PET-MAD-S v1.6.0 (81 atoms): 321 s on 8 vCPUs (AMD EPYC).", "PBEsol single points that steer the search in the DFT code, 3 runs (81 atoms): 61 to 201 s each on 16 vCPUs (AMD EPYC, Intel Xeon).", "search for sites and paths on the learned potential PET-MAD-S v1.6.0, corrected to the DFT points so far, 3 runs (81 atoms): 108 to 185 s each on 8 vCPUs (AMD EPYC, Intel Xeon).", "PBEsol points that settle a minimum, and its search for lower states, in the DFT code, 2 runs (81 atoms): 484 to 797 s each on 16 vCPUs (AMD EPYC, Intel Xeon).", "PBEsol points that settle a saddle, and its search for lower states, in the DFT code (81 atoms): 321 s on 16 vCPUs (AMD EPYC).", "PBEsol single point of a clean slab, with the search for lower states, in the DFT code (80 atoms): 553 s on 16 vCPUs (Intel Xeon).", "PBEsol states of a free atom in the DFT code (1 atoms): 15 s on 8 vCPUs (AMD EPYC).", "PBEsol single points for the adatom's vibrations in the DFT code, 2 runs (81 atoms): 196 to 349 s each on 16 vCPUs (AMD EPYC, Intel Xeon).", "r²SCAN+rVV10 single point of a clean slab, with the search for lower states, in the DFT code (80 atoms): 1,744 s on 16 vCPUs (AMD EPYC).", "r²SCAN+rVV10 states of a free atom in the DFT code (1 atoms): 56 s on 8 vCPUs (AMD EPYC).", "r²SCAN+rVV10 points that settle a minimum, and its search for lower states, in the DFT code, 2 runs (81 atoms): 2,523 to 2,565 s each on 16 vCPUs (AMD EPYC, Intel Xeon).", "r²SCAN+rVV10 points that settle a saddle, and its search for lower states, in the DFT code (81 atoms): 2,085 s on 16 vCPUs (Intel Xeon).", "RPBE relaxation of a bulk metal in the DFT code (1 atoms): 8 s on 8 vCPUs (AMD EPYC).", "RPBE relaxation of a clean slab, 2 runs (80 atoms): 90 to 567 s each on 16 vCPUs (AMD EPYC).", "RPBE single point of a clean slab, with the search for lower states, in the DFT code (80 atoms): 728 s on 16 vCPUs (Intel Xeon).", "RPBE states of a free atom in the DFT code (1 atoms): 13 s on 8 vCPUs (AMD EPYC).", "RPBE points that settle a minimum, and its search for lower states, in the DFT code, 2 runs (81 atoms): 407 to 562 s each on 16 vCPUs (AMD EPYC, Intel Xeon).", "RPBE points that settle a saddle, and its search for lower states, in the DFT code (81 atoms): 926 s on 16 vCPUs (Intel Xeon)."]}